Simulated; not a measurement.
{"formula": "TiAl", "space_group": "P4/mmm", "property": "the elastic constants, and the bulk, shear and Young's moduli", "method": {"name": "small strains, starting from the crystal as relaxed in r²SCAN+D3", "program": "our DFT code", "run_in": "r²SCAN+D3", "as_run": ["Our DFT code strained the relaxed crystal, in r²SCAN+D3."], "in_general": "The cell is strained slightly along each independent direction, its atoms are relaxed, and the elastic constants are read from the stresses, in the ground state's own method and magnetic order. The moduli are Hill's means for a dense polycrystal at 0 K. They say how a perfect crystal gives at first, and nothing of when it yields or breaks. Our DFT code, VASP or ABINIT gives the forces and stresses, and our own scripts fit the constants to them. Outside our DFT code they also relax the atoms, and they correct VASP's stress for its cutoff."}, "notes": ["Our DFT code strained the relaxed crystal, in r²SCAN+D3."], "values": {"bulk_modulus_in_GPa": 126, "shear_modulus_in_GPa": 82, "Young's_modulus_in_GPa": 202}, "structure": {"cell": {"a": 2.794, "c": 4.036}, "sites": [["Ti", "1a", 0, 0, 0], ["Al", "1d", 0.5, 0.5, 0.5]], "relaxed_in": "r²SCAN+D3", "starting_structure": "a calculated one from the Materials Project"}, "notes_on_the_results": {"notes": ["Elastic constants in GPa (atoms relaxed under strains of about 2%, x along a and y in the plane of a and b): C₁₁ = 227, C₁₂ = 61.5, C₁₃ = 92.2, C₃₃ = 191, C₄₄ = 132, C₆₆ = 49.8.", "A polycrystal, by Hill's mean: bulk modulus 126 GPa, shear modulus 81.8 GPa, Young's modulus 202 GPa, Poisson's ratio 0.23."]}, "run_times": {"this_calculation": ["Our DFT code, r²SCAN+D3 relaxation in a fixed cell for the elastic constants, 4 runs (2 atoms, 16,820 k-points, 1 step): 7 to 24 s each on 16 vCPUs, summing to 59 s."]}}